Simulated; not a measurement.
{"formula": "LaRhAgSn2", "space_group": "P4/nmm", "property": "optical response and colour of a metal", "method": {"name": "r²SCAN", "program": "dft", "known_error": "In our tests on 21 metals, its reflectance near 633 nm missed the measured one by 4 percentage points in the median, but by 19 to 28 in copper, TiN and AuAl₂, and in an earlier test by 38 in VN."}, "notes": ["The spectrum is that of independent particles, without local fields or spin–orbit coupling. The free electrons' damping isn't calculated, but taken as 0.1 eV. The transitions between bands are smeared by 0.1 eV, and their lifetimes, which would smooth peaks and dips, are left out.", "A reflectance is a flat surface's at normal incidence, and the colour is that of its mirror reflection in daylight. They and ε are means over polarisations. The film is free-standing and has that mean ε, and the sunlight is AM1.5G. The sphere is far smaller than the wavelength, and a value for a range is a mean over photon energy. The dip is the lowest clear local minimum from 390 to 750 nm, and its place is only rough.", "r²SCAN puts the filled d bands of Ag too high, so any transitions from them begin too low, in a true metal by some tenths of an eV. r²SCAN misplaces the f levels of La, so the transitions from or to them are unreliable.", "The lowest plasmon is taken as the first energy at which ε₁ rises through zero with an ε₂ under 2, or under 5 if that zero is sharp. The strongest peak of energy loss can lie far higher. Over 8 eV ε₁ often grazes zero, so the plasmon can be many eV wide, and another zero could have counted. Its energy hasn't been tested against measurement."], "values": {"unscreened_plasma_energy_of_free_electrons_eV": 4.45, "least_unscreened_plasma_energy_over_polarisations_eV": 3.32, "polarisation_of_plasmon_and_onset": "across c", "lowest_plasmon_eV": 12.91, "interband_onset_eV": null, "reflectance_percent": {"450 nm": 40, "550 nm": 46, "633 nm": 48, "650 nm": 50}, "permittivity_at_633_nm": {"ε1": -1.4, "ε2": 12}, "dip_in_reflectance": {"wavelength_nm": 400, "reflectance_percent": 36}, "interband_ε2": {"0.5 eV": 50, "0.75 eV": 37, "1 eV": 25, "1.25 eV": 20, "1.5 eV": 14, "2 eV": 12, "3 eV": 8.9, "5 eV": 7.5}, "plasmonic_quality_−ε1/ε2_at_633_nm": 0.12, "colour_CIELAB": {"L*": 73, "a*": -1, "b*": 6, "C*": 6}, "sunlight_absorbed_by_an_opaque_piece_percent": 44, "daylight_through_a_10_nm_film_percent": 36, "width_of_hyperbolic_range_eV": 0.0, "absorption_of_a_small_sphere_in_water_um2_per_um3": {"400 to 700 nm": 22, "700 to 1350 nm": 7.8}, "mean_interband_ε2_from_800_to_2500_nm": 27}, "structure": {"origin_choice": 2, "cell": {"a": 4.594, "c": 10.981}, "sites": [["La", "2c", 0.25, 0.25, 0.2564], ["Rh", "2c", 0.25, 0.25, 0.6188], ["Ag", "2a", 0.75, 0.25, 0], ["Sn", "2b", 0.75, 0.25, 0.5], ["Sn", "2c", 0.25, 0.25, 0.8528]], "relaxed_in": "r²SCAN", "starting_structure": "a guess, made by putting other elements into another crystal's structure, and relaxing or resizing it with learned potentials"}, "ground_state": {"method": "r²SCAN", "program": "dft", "energy_above_hull_meV_per_atom": 0, "magnetic_order": "none"}, "notes_on_the_results": {"notes": ["The free electrons' plasma energy is 4.45 eV (4.9 across c and 3.3 along c). The plasmon is given for light polarised across c, where the crystal conducts best. That polarisation's ε₁ first rises through zero at 2.04 eV, but with an ε₂ of 12 that is too damped to count as a plasmon. The lowest zero that is sharp, or has little loss, is the plasmon at 12.91 eV.", "For light polarised across c, the ε₂ of the transitions between bands is already over 1 at 0.3 eV, the lowest energy that is looked at, so no onset is given. A clear window, in which it stays under 1 just above the plasmon, is looked for only where the plasmon lies under 5 eV.", "At 633 nm, depending on the polarisation, it reflects 46% across c and 52% along c, a contrast of 5 points by the unrounded values.", "The absorption of a small sphere of it in water has no strong, clear peak between 0.5 and 5 eV, but rises to 60 μm² per μm³ by 5 eV. The sphere's plasmon needs ε₁ near −3.5 and a small ε₂.", "From 4.56 eV to 4.94 eV, ε₁ is negative for one polarisation and positive for another, and that is the widest of several such stretches. But to count as hyperbolic it has to be larger in size than ε₂ in both, and no such range is 0.05 eV wide. Within that stretch it comes nearest at 4.72 eV, where ε is −0.74 + 7.8i across c and 0.51 + 7.6i along c."]}, "run_times": {"this_property": ["r²SCAN single point with independent-particle optics (10 atoms, 256 k-points, 128-point k-mesh for the optics, 178 bands, k·p interpolation between the k-points): 2.4 min on 4 vCPUs (AMD EPYC)."]}}